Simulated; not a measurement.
{"formula": "Fr2KAm2Si4O14", "space_group": "Cmmm", "property": "Bader charges", "method": {"name": "r²SCAN, with Bader's analysis of the density", "program": "our DFT code", "known_error": "In our tests on over 100 crystals, our DFT code's and VASP's mean charges of an element differed by 0.01 e in the median, and by about 0.3 e at most, in perchlorates, where our DFT code's match a calculation with all the electrons."}, "notes": ["Sites are numbered by element in the order of the structure's list, and are given only where an element's atoms differ by 0.05 e or more.", "A Bader charge is not an oxidation state: in a salt it's usually smaller, and in an alloy it also counts how the atoms share the space.", "Our own script averages the atoms' charges, and gives any maximum of the density on a bond between two like atoms of a non-metal or metalloid to those atoms.", "Electrons between the atoms, as in an electride, count as an atom's unless the density has a maximum there.", "The values leave out spin–orbit coupling.", "The remaining notes are on the crystal's structure and ground state.", "Nearly all the compounds of Am and Fr from which the hull is built are copies of like elements' compounds, so a missing competing phase is likelier than usual.", "A partly filled 5f shell has several states in r²SCAN, and a calculation can end in one that is up to 0.1 eV per atom above the lowest, with another gap and another ranking of the magnetic orders. In our tests against measurement, r²SCAN bound trivalent americium too weakly, by about 0.8 eV for each Am atom, and tetravalent by 0.4. So it can make americium divalent where it really isn't.", "The ground state's moments on americium are the spins alone, without the orbital moments that spin–orbit coupling brings. In trivalent americium, the usual kind, the orbital moment cancels the spin, so americium may really have no moment.", "r²SCAN can give a metal moments that are too large, or that the real one lacks, and can choose the wrong order."], "caution": "The crystal's structure or ground state is in some doubt; see the notes after the results.", "values": {"mean_charges_e": {"Fr": 0.91, "K": 0.85, "Am": 2.52, "Si": 3.33, "O": -1.5}, "charges_of_unlike_sites_e": {"O1": -1.7, "O2": -1.05, "O3": -1.71, "O4": -1.52}, "mean_basin_volumes_Å3": {"Fr": 38.4, "K": 17.8, "Am": 15.3, "Si": 2.8, "O": 16.8}}, "structure": {"cell": {"a": 8.445, "b": 11.693, "c": 7.544}, "sites": [["Fr", "4i", 0, 0.2772, 0], ["K", "2c", 0.5, 0, 0.5], ["Am", "4f", 0.25, 0.25, 0.5], ["Si", "8o", 0.1917, 0, 0.2092], ["O", "4g", 0.2459, 0, 0], ["O", "4j", 0, 0.2484, 0.5], ["O", "4k", 0, 0, 0.213], ["O", "16r", 0.2366, 0.3852, 0.2957]], "relaxed_in": "r²SCAN", "starting_structure": "a guess, made by putting other elements into another crystal's structure, with its cell estimated from like compounds, by learned potentials and a fit to DFT's volumes"}, "ground_state": {"method": "r²SCAN", "program": "our DFT code", "energy_above_hull_meV_per_atom": 0, "magnetic_order": "ferromagnetic", "kind_of_order_is_decided_in_this_method": false}, "notes_on_the_results": {"notes": ["The remaining notes are on the crystal's structure and ground state.", "The magnetic order is undecided, since the lowest states are too close to rank with confidence.", "r²SCAN puts the filled 5f levels of americium too high and the empty ones too low, which can close a gap, and then makes its magnetic order unreliable. Such salts are usually insulators, so the real crystal may well have a gap.", "Spin–orbit coupling takes the ground state's density of states at the Fermi level from 0.03 to 0.00 per eV per atom."]}, "run_times": {"this_property": ["Our DFT code, r²SCAN single point with Bader charges (23 atoms, 240 k-points, spin-polarised): 2.2 min on 16 vCPUs (Intel Xeon)."]}}